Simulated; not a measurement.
{"material": "rutile TiO₂ with 2 Y for Ti and 1 O vacancy in 8 formula units, in the lowest arrangement found, as a (001) film at −2% biaxial strain", "wanted": "its permittivity, soft modes and gap, as a capacitor's dielectric", "series": ["rutile TiO₂ with 2 M for Ti and 1 O vacancy in 8 formula units, in the lowest arrangement found, as a (001) film at −2% biaxial strain: M changes", "rutile TiO₂ with 2 Y for Ti and 1 O vacancy in 8 formula units, in the lowest arrangement found, as a (hkl) film at −2% biaxial strain: the film's plane changes", "rutile TiO₂ with 2 Y for Ti and 1 O vacancy in 8 formula units, in the lowest arrangement found, as a (001) film under biaxial strain: the strain changes"], "method": "Plane-wave PAW DFT in VASP 6.6.1 (a patched build, r10), at 0 K and without spin, in a neutral periodic cell, Ti₆Y₂O₁₅. It has a cutoff of 600 eV, mostly the GW potentials, a correction for Pulay stress, and 16 k-points, moved a quarter of a step off Γ. The learned potential PET-MAD relaxed all 16 distinct arrangements of the added and missing atoms, and the film keeps the stress-free cell's. It then searched for distortions from 33 shaken starts, and PBEsol relaxed its lowest 2 minima and went on from the lowest. The arrangements had two searches, of which the second and longer favoured symmetric ones, and replaced the first only if PBEsol put it 3 meV per formula unit lower. As the cell repeats, its added Y atoms form endless sheets of sites under 4.7 Å apart. Each functional relaxed the atoms and the lattice itself, and went on downhill wherever a vibration at Γ was unstable, alone or with a strain, whose stiffness was taken from the learned potential. So only distortions with this cell's period were tried. The film is a bulk cell with no surfaces, which can stretch and shear out of its plane. Its strain is counted from the stress-free cell's lattice in the same functional, with the shear that its dopants' order gives it, and is positive in tension. Force constants are by central differences: along all 66 directions in PBEsol, and along the soft and polar ones (13 in r²SCAN+rVV10 and 13 in the LDA) in the others, with PBEsol's between the rest. Optical permittivities and Born charges are by perturbation theory, which VASP doesn't have for meta-GGAs. So each permittivity that is labelled r²SCAN+rVV10 has that functional's structure and forces, but PBEsol's optical part and Born charges on that structure. For fields of 1 MV/cm, the atoms are relaxed at fixed strain under the field's forces on their zero-field Born charges, with the symmetry that the field leaves. Gaps are on a finer mesh through Γ. A hybrid's is for the r²SCAN+rVV10 structure, as PBEsol's gap there plus the hybrid's change from it on a coarse mesh. The dielectric-dependent hybrid is PBE0 with its share of exact exchange set to 1 over PBEsol's mean optical permittivity there.", "definitions": "Permittivities are relative and at fixed strain, for one domain with classical ions at 0 K, and have no part from moving walls, hopping defects or carriers. a, b and c are the conventional axes of the ideal rutile structure, as this cell deforms them. Where it shears them, values along a, b and c are along the three perpendicular directions that lie nearest to them. A mean is a third of the trace. A numerical range is for every force constant being 0.1 eV/Å² stiffer or softer, and a permittivity is given as over a value where a direction that carries a dipole is too flat to resolve. The permittivity between two fields is the change in electric displacement over the change in field, each applied to the relaxed cell. An axis's soft mode is the lowest transverse vibration that gives at least a tenth of the ions' permittivity along it, or else the one that gives most. Where several give about a tenth, a slight change in the forces can change which that is. Even with no strain, a film's plane can split equal vibrations, and so their share. A negative frequency is an imaginary one. A polar distortion is one that allows a polarisation which the ions on their ideal sites wouldn't, and may be only a dopant's off-centring. Shifts are from the nearest ideal sites, less the anions' mean shift. Their polarisation has no part from the electrons, and includes that of the atoms that move around a dopant or vacancy, which isn't ferroelectricity. Space groups hold within 0.012 Å, and coordinations are Hoppe's effective ones. A cell's framework is the bonds of the cations on Ti's sites, up to 1.3 times each one's mean length. The cell counts as its phase while it keeps most of the ideal framework's bonds, gains few others, and keeps roughly its shape, so it may be tilted, distorted, or rebuilt around a dopant.", "known_errors": ["Against measurements, where the first method is judged by marks that were set beforehand. In these checks alone, a cell with any polar distortion counts as having a 1/ε of 0, since none of the measured crystals is ferroelectric.", "1/ε of rutile, anatase, SnO₂ and GeO₂ at room temperature, in r²SCAN+rVV10, PBEsol and the LDA: 7 values are off by a mean 27%, 31% and 21%, or with signs −23%, −31% and −19% (mark 20%). That misses.", "1/ε of rutile, titanates and BaZrO₃ under 50 K, in r²SCAN+rVV10, PBEsol and the LDA: 6 values are off by a mean 32%, 49% and 31%, or with signs −27%, −49% and −2.7% (mark 20%). That misses.", "1/ε between undoped oxides or their axes, in r²SCAN+rVV10, PBEsol and the LDA: 20 changes are off by 23%, 24% and 26% of their mean size (mark 50%); the sign is right in 20, 20 and 20 of 20 (mark 80%). That passes. Scored again afterwards, with each polar cell's own permittivity: 20 changes are off by 24%, 26% and 26% of their mean size; the sign is right in 20, 19 and 20 of 20.", "1/ε with doping or alloying, in rutile, perovskites and MgO, where Al in rutile has only a sign, in r²SCAN+rVV10, PBEsol and the LDA: 7 changes are off by 132%, 122% and 136% of their mean size (mark 50%); the sign is right in 8, 5 and 7 of 10 (mark 80%). That misses. Scored again afterwards, with each polar cell's own permittivity: 7 changes are off by 62%, 72% and 63% of their mean size; the sign is right in 8, 6 and 7 of 10.", "Anatase's soft mode under strain, with no measurement on strained rutile, in r²SCAN+rVV10, PBEsol and the LDA: 3 changes are off by 113%, 121% and 62% of their mean size (mark 50%); the sign is right in 3, 3 and 3 of 3 (mark 100%). That misses.", "SrTiO₃'s permittivity between ±1 MV/cm at room temperature, from a fit that is probably extrapolated, and which of two directions in rutile a field lowers more, in r²SCAN+rVV10, PBEsol and the LDA: 1 value is off by 39%, 54% and 17%, or with signs 39%, 54% and 17% (mark 30%); the sign is right in 1, 1 and 1 of 1 (mark 100%). That misses.", "Undoped oxides' soft modes at room temperature, in r²SCAN+rVV10, PBEsol and the LDA: 11 values are off by a mean 17%, 27% and 15%, or with signs −14%, −27% and −9% (mark 15%). That misses.", "Lattice constants from rutile to RuO₂, IrO₂ and SnO₂, in r²SCAN+rVV10, PBEsol and the LDA: 6 changes are off by 10%, 17% and 16% of their mean size (mark 20%); the sign is right in 6, 6 and 6 of 6 (mark 100%). That passes.", "Undoped oxides' lattice constants at room temperature, in r²SCAN+rVV10, PBEsol and the LDA: 12 values are off by a mean 0.2%, 0.3% and 1.2%, or with signs −0.2%, −0.3% and −1.2% (mark 0.5%). That passes.", "Undoped oxides' optical permittivity, which for the first method is PBEsol's on its structure, in r²SCAN+rVV10, PBEsol and the LDA: 7 values are off by a mean 15%, 16% and 15%, or with signs 15%, 16% and 15% (mark 10%). That misses.", "Undoped oxides' gaps, mostly optical ones, in HSE06, the dielectric-dependent hybrid, r²SCAN+rVV10, PBEsol and the LDA: 18 values are off by a mean 8%, 6%, 29%, 42% and 40%, or with signs −2.6%, 3.0%, −29%, −42% and −40% (mark 10%); 11 changes are off by 38%, 20%, 38%, 48% and 43% of their mean size (mark 50%); the sign is right in 10, 11, 10, 9 and 10 of 11 (mark 80%). That passes.", "Undoped rutile TiO₂ is much too soft here. Its permittivity in r²SCAN+rVV10 is about 270 along a and 440 along c, against a measured 90 and 167 at room temperature, and 115 and 251 at 4 K (Samara and Peercy). So it probably turns polar too readily with strain or dopants. In PBEsol even the stress-free crystal distorts, by its vibration at (½, ½, ¼), which the real one doesn't.", "A ferroelectric cell's permittivity is that of one frozen domain. So a dopant or strain that makes it more polar can lower it here, and yet raise it at room temperature, by bringing the Curie point nearer. No such permittivity has a check against measurements.", "A finer k-mesh moved a soft mode's force constant by up to 0.1 eV/Å² in rutile, anatase and SrTiO₃, which is about 3% of a permittivity of 100, and 30% of one of 1,000. Equivalent axes can differ by as much. Four cases were repeated whole on finer meshes, which moved their gaps by under 1%.", "In the first 63 repeats in Quantum ESPRESSO, with other potentials, PBEsol's 1/ε differed by a median 3%. Soft crystals differed more: KTaO₃'s permittivity was about 330 here and 2,500 there, and BaO's 109 and 75.", "A doped cell is one arrangement, and not an average over them. So the arrangement, and the cell's shape, can decide the sign of a change, and of a trend with the share.", "The learned potential slightly favours polar forms. Of the first 135 cells that were searched again from another seed, two ended lower, by 1 and 4 meV per formula unit. "], "doubts": ["Some of these results are doubtful; see the notes after them."], "static_permittivity_normal_to_the_film": {"r²SCAN+rVV10": 55.1, "PBEsol": 57.7, "LDA": "over 50"}, "static_permittivity_along_a_b_c": {"r²SCAN+rVV10": [37.5, 37.5, 55.1], "PBEsol": [34.3, 34.3, 57.7], "LDA": ["over 32", "over 32", "over 50"]}, "mean_static_permittivity": {"r²SCAN+rVV10": 43.3, "PBEsol": 42.1, "LDA": "over 38"}, "principal_static_permittivities": {"r²SCAN+rVV10": [13.9, 55.1, 61.0], "PBEsol": [14.3, 54.3, 57.7], "LDA": [14.7, 45.1, "over 57"]}, "optical_permittivity_along_a_b_c": {"PBEsol on the r²SCAN+rVV10 structure": [5.39, 5.39, 5.92], "PBEsol": [5.37, 5.37, 5.92], "LDA": [5.49, 5.49, 6.02]}, "normal to the film": {"static_permittivity's_numerical_range": {"r²SCAN+rVV10": [52.5, 58.3], "PBEsol": [54.6, 61.5], "LDA": [50.3, "no upper bound"]}, "permittivity_between_fields_of_±1_MV_per_cm": {"r²SCAN+rVV10": 55.2, "PBEsol": 57.8, "LDA": 62.2}, "polarisation_gained_in_each_field_uC_per_cm2": {"r²SCAN+rVV10": [4.8, 4.8], "PBEsol": [5.03, 5.03], "LDA": [5.42, 5.42]}, "energy_stored_in_each_field_J_per_cm3": {"r²SCAN+rVV10": [2.39, 2.39], "PBEsol": [2.5, 2.5], "LDA": [2.63, 2.63]}}, "soft_mode_along_a_b_c_per_cm": {"r²SCAN+rVV10": [43, 43, 72], "PBEsol": [44, 44, 69], "LDA": [15, 15, 15]}, "its_share_of_the_ions'_permittivity": {"r²SCAN+rVV10": [0.39, 0.39, 0.27], "PBEsol": [0.27, 0.27, 0.29], "LDA": [0.49, 0.49, 0.32]}, "the_cell's_lowest_and_highest_optical_vibration_per_cm": {"PBEsol": [22, 838]}, "gap_eV": {"r²SCAN+rVV10": 2.99, "PBEsol": 2.59, "LDA": 2.51, "HSE06": 4.21, "dielectric-dependent hybrid": 4.29}, "dielectric-dependent_hybrid's_share_of_exact_exchange": 0.18, "space_group": {"r²SCAN+rVV10": "Imm2, whose arrangement is itself polar", "PBEsol": "Imm2, whose arrangement is itself polar", "LDA": "C2, whose arrangement is itself polar"}, "a_b_c_A": {"r²SCAN+rVV10": [4.651, 4.651, 3.189], "PBEsol": [4.662, 4.662, 3.173], "LDA": [4.61, 4.61, 3.148]}, "angles_deg": {"r²SCAN+rVV10": [90.0, 90.0, 83.9], "PBEsol": [90.0, 90.0, 83.7], "LDA": [90.2, 89.8, 84.1]}, "volume_per_formula_unit_A3": {"r²SCAN+rVV10": 34.3, "PBEsol": 34.27, "LDA": 33.28}, "mean_polar_shift_of_Ti_along_a_b_c_A": {"r²SCAN+rVV10": [0.082, 0.082, 0.0], "PBEsol": [0.085, 0.085, 0.0], "LDA": [0.076, 0.076, 0.0]}, "polarisation_of_the_ions'_shifts_by_formal_charges_uC_per_cm2": {"r²SCAN+rVV10": 12.0, "PBEsol": 12.2, "LDA": 10.9}, "saddles_that_it_left": {"LDA": ["Imm2, with a vibration of 18i per cm, for a gain of 0.33 meV per formula unit"]}, "as_a_film": {"normal_along_a_b_c": [0.0, 0.0, 1.0], "mean_stress_in_the_plane_GPa": {"r²SCAN+rVV10": -5.3, "PBEsol": -4.9, "LDA": -5.0}, "energy_over_the_stress-free_cell_meV_per_formula_unit": {"r²SCAN+rVV10": 22.3, "PBEsol": 20.9, "LDA": 21.5}}, "what_explains_them_in_r²SCAN+rVV10": {"by_element": {"Ti": {"mean_bond_A": 1.892, "shortest_bond_A": 1.764, "coordination": 4.8, "largest_shift_A": 0.42, "mean_PBEsol_born_charge_along_a_b_c_e": [5.18, 5.18, 5.89]}, "Y": {"mean_bond_A": 2.228, "shortest_bond_A": 2.205, "coordination": 6.0, "largest_shift_A": 0.12, "mean_PBEsol_born_charge_along_a_b_c_e": [4.14, 4.14, 4.69]}, "O": {"largest_shift_A": 0.27, "mean_PBEsol_born_charge_along_a_b_c_e": [-2.62, -2.62, -2.98]}}, "framework's_bonds": {"ideal": 45, "lost": 1, "new": 0}, "cations_on_the_sites_beside_each_anion_vacancy": ["Ti Ti Ti"], "valence_edge": {"over_the_mean_potential_at_the_oxygen_cores_eV": 122.47, "elements'_shares": {"O": 0.98}}, "conduction_edge": {"over_the_mean_potential_at_the_oxygen_cores_eV": 125.46, "elements'_shares": {"Ti": 0.93, "O": 0.06}}}, "changes": {"from": "rutile TiO₂ with 2 Y for Ti and 1 O vacancy in 8 formula units, in the lowest arrangement found, as a (001) film at 0% biaxial strain", "1000 over the static permittivity normal to the film": {"r²SCAN+rVV10": -4.3, "PBEsol": -4.8, "LDA": -10.3, "methods_agree_on_the_sign": "yes", "note": "In the LDA this change is only an estimate, since a direction in this cell is too flat to resolve. With a force constant of 0.02 eV/Å² there, 1000 over that cell's permittivity is 14.9, but it could be from 0 to 19.9."}, "1000 over the mean static permittivity": {"r²SCAN+rVV10": -6.0, "PBEsol": -4.5, "LDA": -12.9, "methods_agree_on_the_sign": "yes", "note": "In the LDA this change is only an estimate, since a direction in this cell is too flat to resolve. With a force constant of 0.02 eV/Å² there, 1000 over that cell's permittivity is 17.9, but it could be from 0 to 26.1."}, "the permittivity between fields of ±1 MV/cm normal to the film": {"r²SCAN+rVV10": 10.8, "PBEsol": 12.4, "LDA": 22.7, "methods_agree_on_the_sign": "yes"}, "the gap, in eV": {"r²SCAN+rVV10": 0.03, "PBEsol": 0.02, "LDA": -0.03, "HSE06": 0.03, "dielectric-dependent hybrid": 0.03, "methods_agree_on_the_sign": "no"}}, "r²SCAN+rVV10_structure": {"cell_A": [[4.893, 4.893, 0.0], [4.397, -4.397, 0.0], [-4.645, -0.248, -6.377]], "fractional_positions": {"Ti": "0.3612 0.8932 0.7865; 0.0747 0.6068 0.2135; 0.8835 0.3648 0.7296; 0.3025 0.2500 0.5000; 0.6539 0.1352 0.2704; 0.8082 0.7500 0.5000", "Y": "0.9791 0.9998 0.9996; 0.4794 0.5002 0.0004", "O": "0.3752 0.1453 0.7178; 0.3752 0.5726 0.7178; 0.0685 0.7500 0.5000; 0.1573 0.3547 0.2822; 0.1573 0.9274 0.2822; 0.1526 0.4919 0.9838; 0.8442 0.0564 0.7139; 0.8442 0.6575 0.7139; 0.5601 0.2500 0.5000; 0.9388 0.2500 0.5000; 0.6303 0.4436 0.2861; 0.3046 0.9996 0.9992; 0.6687 0.0081 0.0162; 0.6303 0.8425 0.2861; 0.8054 0.5004 0.0008"}}, "notes_on_the_results": {"doubts": ["In the LDA a vibration that carries a dipole is so soft that the static permittivity normal to the film is uncertain by more than 20%.", "In the LDA a vibration is so flat that the space group, and the directions of any tilts or polarisation, aren't settled."]}, "run_times": ["a search with the learned potential PET-MAD, 2 runs (23 atoms): 81 to 112 s each on 16 vCPUs (AMD EPYC).", "a search with the learned potential PET-MAD (23 atoms): 186 s on 32 vCPUs (AMD EPYC).", "PBEsol relaxation in VASP, 5 runs (23 atoms): 203 to 462 s each on 16 vCPUs (AMD EPYC, Intel Xeon).", "PBEsol forces on displaced atoms in VASP, 8 runs (23 atoms): 904 to 1,573 s each on 16 vCPUs (AMD EPYC, Intel Xeon).", "r²SCAN+rVV10 relaxation in VASP, 2 runs (23 atoms): 1,066 to 1,190 s each on 16 vCPUs (AMD EPYC).", "PBEsol permittivity and Born charges by perturbation theory in VASP, 3 runs (23 atoms): 1,144 to 1,944 s each on 16 vCPUs (AMD EPYC, Intel Xeon).", "r²SCAN+rVV10 forces on displaced atoms in VASP, 8 runs (23 atoms): 823 to 1,119 s each on 16 vCPUs (AMD EPYC, Intel Xeon).", "r²SCAN+rVV10 relaxation under constant forces in VASP (23 atoms): 1,511 s on 16 vCPUs (Intel Xeon).", "r²SCAN+rVV10 levels on a fine mesh in VASP (23 atoms): 500 s on 16 vCPUs (AMD EPYC).", "PBEsol relaxation under constant forces in VASP (23 atoms): 429 s on 16 vCPUs (Intel Xeon).", "PBEsol levels on a fine mesh in VASP, 3 runs (23 atoms): 263 to 405 s each on 16 vCPUs (AMD EPYC, Intel Xeon).", "LDA relaxation in VASP, 3 runs (23 atoms): 249 to 750 s each on 16 vCPUs (AMD EPYC).", "LDA forces on displaced atoms in VASP, 5 runs (23 atoms): 414 to 915 s each on 16 vCPUs (AMD EPYC, Intel Xeon).", "LDA permittivity and Born charges by perturbation theory in VASP (23 atoms): 901 s on 16 vCPUs (AMD EPYC).", "LDA relaxation under constant forces in VASP (23 atoms): 674 s on 16 vCPUs (AMD EPYC).", "LDA levels on a fine mesh in VASP (23 atoms): 306 s on 16 vCPUs (AMD EPYC).", "HSE06 single point in VASP, 2 runs (23 atoms): 620 to 970 s each on 32 vCPUs (AMD EPYC).", "dielectric-dependent hybrid single point in VASP (23 atoms): 779 s on 32 vCPUs (AMD EPYC)."]}